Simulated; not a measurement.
{"property": "segregation of a dopant, solute or vacancy to a planar fault", "host": "Rh", "host_structure": "fcc", "fault": "coherent twin boundary on (1 1 1)", "guest": "Ti on a site of Rh", "series": ["Guests on sites of Rh at the coherent twin boundary on (1 1 1) in fcc Rh"], "definition": "A segregation energy is that of the cell with the guest at a site, less that with it at the reference, 8.8 Å from the fault's middle. A negative one means that the fault binds the guest.", "method": "r²SCAN, with plane waves and PAW, in a fixed periodic cell of 192 sites, in which the faults lie 18 Å apart and the guest 9.3 Å from its images. The learned potential PET-MAD, which knows no charge, relaxed 15 starts, with the guest or its neighbours pushed off each site. r²SCAN relaxed every atom, from each ideal site, keeping each start's symmetry. The plane waves faded out smoothly about a cutoff of 450 eV, with Gaussian smearing of 0.2 eV, and energies are taken to zero width. It was relaxed on 4×4×1 k-points, and its energy is on 7×7×2. The DFT code's search for lower electronic states ran on each final structure, on the coarser mesh, and included magnetic ones. PBEsol and RPBE repeated the main sites as single points on r²SCAN's structures, at 360 and 360 eV. The structures were scaled by 0.995 for PBEsol and 1.014 for RPBE, which brings the pure host to that functional's own volume. There is no spin–orbit coupling, and no vibration or temperature. Neighbours are listed out to 3.28 Å, or to 1.22 times the nearest one's distance if that is more.", "known_errors": "No segregation energy has been checked directly. The changes that they imply in an intrinsic fault's energy missed their check against four measured alloys of Cu and Ag, with 5 to 10% of solute: all fell, as measured, but the median error was 75% (8 mJ/m²), and the three of Cu fell too far. Wider or longer cells, or denser k-meshes, moved the energies of ten substitutional solutes in nonmagnetic elemental metals by 0.005 eV (5%) on average, and at most by 0.02. Larger cells weren't tried in compounds. A search with three times the starts and no symmetry changed one of 13 cases drawn at random, none of them an interstitial, by over 0.01 eV. That was Ni in TiN, by 0.06, which can leave its site in several directions. A metal's expansion is an estimate, corrected by the finer mesh's stress and a guessed stiffness, and can differ by 0.05 Å from its relaxed structure's.", "segregation_energy_on_the_site_nearest_the_fault's_middle_eV": {"r2SCAN": -0.056, "PBEsol": -0.068, "RPBE": -0.056}, "agreement": "The methods agree on the sign. They span 0.012, or 20% of their mean size.", "lowest_site_near_the_fault": {"height_ang": -2.2, "segregation_energy_eV": {"r2SCAN": -0.124, "PBEsol": -0.112, "RPBE": -0.102}}, "sites": [{"height_ang": 0.0, "segregation_energy_eV": {"r2SCAN": -0.056, "PBEsol": -0.068, "RPBE": -0.056}, "r2SCAN": {"without_the_guest": {"stacking": "hexagonal", "neighbours_ang": "6 Rh at 2.688, 6 Rh at 2.693", "bader_charge_e": -0.01}, "neighbours_ang": "6 Rh at 2.669, 6 Rh at 2.679", "move_off_the_site_ang": 0.0, "bader_charge_e": 1.54, "segregation_on_the_coarser_mesh_eV": -0.062}}, {"height_ang": -2.2, "segregation_energy_eV": {"r2SCAN": -0.124, "PBEsol": -0.112, "RPBE": -0.102}, "r2SCAN": {"without_the_guest": {"stacking": "cubic", "neighbours_ang": "3 Rh at 2.682, 6 Rh at 2.688, 3 Rh at 2.693", "bader_charge_e": 0.01}, "neighbours_ang": "9 Rh at 2.665, 3 Rh at 2.703", "move_off_the_site_ang": 0.04, "bader_charge_e": 1.55, "segregation_on_the_coarser_mesh_eV": -0.143}}, {"height_ang": -4.39, "segregation_energy_eV": {"r2SCAN": -0.009}, "r2SCAN": {"without_the_guest": {"stacking": "cubic", "neighbours_ang": "3 Rh at 2.682, 9 Rh at 2.688", "bader_charge_e": 0.0}, "neighbours_ang": "9 Rh at 2.669, 3 Rh at 2.678", "move_off_the_site_ang": 0.0, "bader_charge_e": 1.55, "segregation_on_the_coarser_mesh_eV": -0.014}}, {"height_ang": -6.58, "segregation_energy_eV": {"r2SCAN": 0.014}, "r2SCAN": {"without_the_guest": {"stacking": "cubic", "neighbours_ang": "12 Rh at 2.688", "bader_charge_e": 0.0}, "neighbours_ang": "6 Rh at 2.668, 3 Rh at 2.677, 3 Rh at 2.683", "move_off_the_site_ang": 0.0, "bader_charge_e": 1.55, "segregation_on_the_coarser_mesh_eV": 0.006}}, {"height_ang": -8.78, "role": "the reference", "stands_at_eV": 0.0, "r2SCAN": {"without_the_guest": {"stacking": "cubic", "neighbours_ang": "12 Rh at 2.688", "bader_charge_e": 0.0}, "neighbours_ang": "6 Rh at 2.669, 6 Rh at 2.679", "move_off_the_site_ang": 0.0, "bader_charge_e": 1.55}}], "change_in_the_fault's_energy_for_each_percent_of_those_sites_mJ_per_m2": {"about": "It's an estimate for dilute guests spread at random, with no segregation. One part sums the energies on the 5 atomic planes of Rh nearest the fault, and is uncertain by about 1.8, from the reference alone. The other is from the fault's own stress, as each per cent changes the lattice by +0.025%, taken as alike along all axes.", "r2SCAN": -8.4, "its_parts": {"from_the_sites": -8.2, "from_the_lattice": -0.2}}, "relaxation_volume_at_the_reference_from_the_cell's_pressure_r2SCAN_ang3": 1.0, "clean_fault_r2SCAN": {"energy_mJ_per_m2": 118, "expansion_along_the_normal_ang": 0.0, "volume_for_each_site_ang3": 13.73}, "perfect_crystal_r2SCAN": {"space_group": "Fm-3m (225)", "unstrained_cell_to_which_the_indices_refer": {"a_ang": 3.801, "b_ang": 3.801, "c_ang": 3.801, "alpha": 90.0, "beta": 90.0, "gamma": 90.0}, "bulk_modulus_at_fixed_shape_and_sites_GPa": 281}, "structures_r2SCAN": {"about": "The atoms are those nearest the guest, in Å from it, with z along the fault's normal.", "cell_ang": [[8.063, -4.655, 0.0], [0.0, 9.311, 0.0], [0.0, 0.0, 35.118]], "at_a_height_of_0.0_ang": ["Ti 0.000 0.000 0.000", "Rh -1.335 0.771 -2.179", "Rh -1.335 0.771 2.179", "Rh 0.000 -1.542 -2.179", "Rh 0.000 -1.542 2.179", "Rh 1.335 0.771 -2.179", "Rh 1.335 0.771 2.179", "Rh 1.336 2.322 0.000", "Rh 2.679 -0.004 0.000", "Rh -1.343 -2.318 0.000", "Rh 1.343 -2.318 0.000", "Rh -2.679 -0.004 0.000", "Rh -1.336 2.322 0.000", "Rh -2.685 -1.550 -2.197", "Rh -2.685 -1.550 2.197", "Rh 2.685 -1.550 -2.197", "Rh 2.685 -1.550 2.197", "Rh 0.000 3.101 -2.197", "Rh 0.000 3.101 2.197", "Rh -1.342 -0.775 -4.381", "Rh -1.342 -0.775 4.381", "Rh 0.000 1.550 -4.381", "Rh 0.000 1.550 4.381", "Rh 1.342 -0.775 -4.381", "Rh 1.342 -0.775 4.381", "Rh -4.032 -2.328 0.000", "Rh 0.000 4.655 0.000", "Rh 4.032 -2.328 0.000", "Rh 4.029 0.778 -2.200", "Rh 4.029 0.778 2.200"], "at_the_reference": ["Ti 0.000 0.000 0.000", "Rh 1.334 2.311 0.000", "Rh 2.669 0.000 0.000", "Rh -1.334 -2.311 0.000", "Rh 1.334 -2.311 0.000", "Rh -2.669 0.000 0.000", "Rh -1.334 2.311 0.000", "Rh 1.338 0.772 -2.189", "Rh -1.338 -0.772 2.189", "Rh 1.338 -0.772 2.189", "Rh 0.000 -1.545 -2.189", "Rh 0.000 1.545 2.189", "Rh -1.338 0.772 -2.189", "Rh 2.685 1.550 2.191", "Rh -2.685 -1.550 -2.191", "Rh 0.000 -3.100 2.191", "Rh 2.685 -1.550 -2.191", "Rh -2.685 1.550 2.191", "Rh 0.000 3.100 -2.191", "Rh -4.031 -0.779 2.195", "Rh 2.690 3.102 -2.195", "Rh -2.690 -3.102 2.195", "Rh 4.031 0.779 -2.195", "Rh 4.032 2.328 0.000", "Rh -1.341 -3.880 -2.195", "Rh 0.000 4.655 0.000", "Rh 2.690 -3.102 2.195", "Rh 1.341 -3.880 -2.195", "Rh 4.031 -0.779 2.195", "Rh -4.031 0.779 -2.195"]}, "run_times": ["r²SCAN relaxation of the perfect crystal, in the DFT code (1 atoms): 13 s on 8 vCPUs (AMD EPYC).", "r²SCAN relaxation of a fault, with single points of it and of the perfect crystal, in the DFT code (16 atoms): 461 s on 16 vCPUs (AMD EPYC).", "a search of a guest's sites and forms on the learned potential PET-MAD (192 atoms): 67 s on 16 vCPUs (Intel Xeon).", "r²SCAN runs of the wide cell without a guest, in the DFT code, 2 runs (192 atoms): 247 to 958 s each on 16 vCPUs (AMD EPYC, Intel Xeon).", "r²SCAN relaxation and single point of a guest at one site, in the DFT code, 5 runs (192 atoms): 1,135 to 3,469 s each on 32 vCPUs (AMD EPYC).", "PBEsol search for the perfect crystal's volume, in the DFT code (1 atoms): 7 s on 8 vCPUs (AMD EPYC).", "PBEsol single points on r²SCAN's structures, in the DFT code, 3 runs (192 atoms): 938 to 2,614 s each on 16 vCPUs (Intel Xeon 6975P-C).", "RPBE search for the perfect crystal's volume, in the DFT code (1 atoms): 8 s on 8 vCPUs (AMD EPYC).", "RPBE single points on r²SCAN's structures, in the DFT code, 3 runs (192 atoms): 1,343 to 2,290 s each on 16 vCPUs (Intel Xeon 6975P-C, Intel Xeon Platinum 8488C)."]}